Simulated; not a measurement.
{"step": "Ru(EtCp)(dmpd)* → Ru(CH3C(CH)CHC(CH2)CH3)(EtCp)* + H*", "covered_by": "NH*, 12 in the cell, or 7.5 a nm²", "abbreviations": {"dmpd": "2,4-dimethylpentadienyl, C7H11", "EtCp": "ethylcyclopentadienyl, C7H9"}, "face": "Ru(0001)", "about": "Part of a network of reactions for the thermal atomic layer deposition of Ru on itself. The slab was cut from the crystal at rev-vdW-DF2's lattice (a = 2.711, c = 4.276 Å), and is 6.4 Å thick, with its lowest 50% of atoms held. In rev-vdW-DF2's tests of this slab with Cl, CO and an adatom, a finer k-mesh than the energies' moved an energy of adsorption by up to 0.01 eV (0.5%), a wider cell (where the site was the same) by 0.01 eV (0.6%), and more held layers by 0.07 eV (3.3%), where the percentages are of those energies' mean size.", "method": "Plane-wave PAW DFT in our DFT code. rev-vdW-DF2 made the structures and vibrations, from starts that learned potentials proposed, and r²SCAN+rVV10, optB88-vdW and RPBE are single points on those structures. optB88-vdW is close kin to rev-vdW-DF2, so their agreement shows little. RPBE has no dispersion, so it binds large fragments too weakly, to the slab and to each other. A star marks what is adsorbed. Energies are electronic, with no zero-point energy unless they say so. PET-MAD ran with D3 dispersion. The slab is Ru100, with its lowest 50 atoms held, in a cell of 1.59 nm² by 27.5 Å, with a dipole correction. Its k-mesh is 2×2 shifted for structures and 3×3 shifted for energies, which are extrapolated from a Gaussian smearing of 0.2 eV. Each energy had a search for lower electronic states. rev-vdW-DF2's also tested for a magnet, and the other methods have spin only where it found one. In a bond or a structure the slab's atoms are marked (s) and the layer's (l), and z is from the slab's highest atom under the layer alone. Atoms count as bonded within 1.22 times the sum of their covalent radii plus 0.1 Å, and hollows of different stacking aren't told apart. Wavenumbers are with the slab held still, so by the reduced mass the stretch of a bond to one of its atoms is too low, by up to about half where that atom is much the lighter. The layer is held still too, so the stretch of a heavy atom's bond to one of its light atoms can be several times too low. The layer's copies are spectators, and whatever the equation names is added to them. Every structure has that same count, which stay whole on the slab but are arranged anew, and its energy is taken against the layer alone, as its own search arranged it, which needn't be the lowest way. What is added can squeeze the spectators into the rest of a small cell, which can cost more than on a wide face at this coverage. Only a metal atom that is added, bare or in a complex, may bond to spectators, and not if one of its ligands is their like. Any other bond to one counts as another species, and so as another step. Whether such a layer would form, or last at a process's temperature, isn't tested here. Each reactant and product is at its lowest found, in a cell of its own with the whole layer. But Ru(EtCp)(dmpd)* was sought by landing the free molecule, so a lower form may lie behind a barrier. A path may pass through such a form, and the values still count from the given one.", "the_layer_alone_in_rev-vdW-DF2": {"copies_by_their_bonds": {"N to 3 Ru": 12}}, "search": "The learned potential PET-MAD began 18 scans and 40 guesses with the bonds half made, tried tops in 80 further arrangements of the spectators, and refined the lowest. DFT tried 2 of its lowest paths, and a lower one may exist. Moves between sites, of the spectators too, are taken to be faster than the step.", "known_errors": ["Against 15 barriers of small molecules on Ru, Rh, Ir and NiAl, derived from measurements (three are those of functionals that match molecular beams, one of them RPBE), the mean absolute error was 0.41 eV (46% of the mean size) in rev-vdW-DF2, 0.50 (55%) in r²SCAN+rVV10, 0.35 (39%) in optB88-vdW and 0.16 (18%) in RPBE. On average rev-vdW-DF2 put the 7 from the gas 0.56 eV (77%) too low, the 5 splittings on the surface 0.29 eV (31%) too low and the 3 recombinations 0.28 eV (22%) too high. In rev-vdW-DF2, 29 differences between them of over 0.2 eV (0.87 on average) were 58% off, and 86% had the right sign. So rev-vdW-DF2 missed our pass mark (0.2 eV and 25%, with differences under 50% off and 85% right in sign). RPBE met it. Trends between faces are barely tested. No measured case had a halogen, a precursor or a large ligand, or was on Mo or a silicide.", "In all 26 whole reactions that were checked against tabulated enthalpies (of metal halides, carbonyls and RuO₄), all four methods put the way from the gaseous precursor to the film too far uphill, by a mean 1.6 to 1.9 eV a molecule (47% to 57% of the mean size). Their spread doesn't show this error, and how it's shared among the steps is unknown.", "That check is of clean faces. Among spectators only two values were checked, water's binding among O on Ru and CO's barrier to burning among O on Rh (with 0.44 of a layer, against the measured 0.5), and the mean absolute error was 0.18 eV (20% of the mean size) in rev-vdW-DF2, 0.33 (37%) in r²SCAN+rVV10, 0.18 (21%) in optB88-vdW and 0.27 (30%) in RPBE. These are too few for a pass.", "A lower arrangement may exist. A fragment that is no step's reactant has seldom had such a start.", "Of 161 random states and tops on covered faces, a search twice as long from another seed found one lower by over 0.1 eV for 29 (18%), by 1.12 eV at most, and only a higher one for 25. It found one for 1 of the 2 that had none.", "In 14 random cases with no spin in the narrower cells, VASP's r²SCAN+rVV10 gave the saddles' heights over their two ends within 0.008 eV of this program's on average (1.0% of their mean size), and 0.04 eV at worst."], "outcome": "The top is a saddle that was converged on DFT's forces, with a negative curvature along its mode. DFT relaxations from its two sides gave the structures before and after it. Those could stop at 0.05 eV/Å, so either may be a shelf and no true minimum.", "top_above_the_reactants_eV": {"covered": {"rev-vdW-DF2": 0.65, "r²SCAN+rVV10": 0.48, "optB88-vdW": 0.88, "RPBE": 1.68, "range": "1.20 eV, 130% of their mean size (0.40 eV without RPBE)"}, "clean": {"rev-vdW-DF2": 0.38, "r²SCAN+rVV10": 0.36, "optB88-vdW": 0.55, "RPBE": 1.07}}, "top_above_the_free_molecule_eV": {"covered": {"rev-vdW-DF2": -0.19, "r²SCAN+rVV10": -0.63, "optB88-vdW": -0.19, "RPBE": 2.28, "range": "2.91 eV, 354% of their mean size (0.44 eV without RPBE)", "signs": "differ, but only by RPBE's"}, "clean": {"rev-vdW-DF2": -1.12, "r²SCAN+rVV10": -1.58, "optB88-vdW": -0.94, "RPBE": 1.69}}, "rise_of_the_top_from_the_clean_face_eV": {"rev-vdW-DF2": 0.93, "r²SCAN+rVV10": 0.94, "optB88-vdW": 0.76, "RPBE": 0.59, "range": "0.35 eV, 43% of their mean size (0.18 eV without RPBE)", "signs": "agree"}, "rates": {"about": "By transition-state theory, at kT/h over the highest in free energy of the top and the two sides, with no tunnelling, diffusion or count of equivalent paths. Where two fragments meet, a constant is per site, and is to be multiplied by both coverages. The adsorbate's atoms vibrate harmonically on a rigid slab, with imaginary modes and those under 50 cm⁻¹ raised to that, which understates the entropy of what is loosely bound. They leave out the layer's own vibrations and the entropy of its arrangements. The products apart have no energy here, so no rise to them is counted.", "°C": [200, 300, 400], "forward": {"rev-vdW-DF2_zero_point_change_to_the_top_eV": -0.22, "rev-vdW-DF2_prefactor_over_the_top_at_300_°C_per_s": "3.1e+12", "log10_rate_constant_per_s": {"rev-vdW-DF2": [7.9, 8.8, 9.4], "r²SCAN+rVV10": [9.6, 10.2, 10.6], "optB88-vdW": [5.4, 6.7, 7.6], "RPBE": [-3.2, -0.4, 1.6], "range": [12.8, 10.6, 9.0], "range_without_RPBE": [4.2, 3.5, 3.0]}}, "from_the_gas": {"about": "Of an ideal gas that is trapped at every collision, and then either leaves or takes this step, on 15 sites a nm². It assumes a free way to where the path begins, which may be a ready hole in the layer, so the real chance may be orders of magnitude lower.", "collisions_per_site_and_s_at_10_Pa": [4700.0, 4300.0, 4000.0], "log10_chance_per_collision_if_the_way_in_is_free": {"rev-vdW-DF2": [-1.5, -2.1, -2.4], "r²SCAN+rVV10": [0.0, 0.0, 0.0], "optB88-vdW": [-1.6, -2.1, -2.4], "RPBE": [-27.9, -23.8, -20.9], "range": [27.9, 23.8, 20.9], "range_without_RPBE": [1.6, 2.1, 2.4]}}}, "in_rev-vdW-DF2": {"apart": {"Ru(EtCp)(dmpd)*": "no bond to the slab"}, "along_the_path": {"before": {"eV_against_the_top_on_the_structures_mesh": -0.63, "parting_C2–H3_Å": 1.11, "bonded": "no bond to the slab"}, "top": {"eV_against_the_top_on_the_structures_mesh": 0.0, "parting_C2–H3_Å": 1.56, "bonded": "C to 1 Ru (×2); H to 1 Ru (×2)"}, "after": {"eV_against_the_top_on_the_structures_mesh": -0.53, "parting_C2–H3_Å": 2.49, "bonded": "C to 1 Ru (×2); H to 3 Ru"}}, "at_the_top": {"bonds_to_the_slab_Å": {"C2–Ru(s)": [2.26], "H3–Ru(s)": [1.73], "C13–Ru(s)": [2.48], "H14–Ru(s)": [1.98]}, "own_bonds_Å": {"Ru1–C2": 2.19, "Ru1–C5": 2.16, "C2–C5": 1.44, "C5–C6": 1.51, "Ru1–C10": 2.23, "C5–C10": 1.44, "Ru1–C12": 2.17, "C10–C12": 1.44, "Ru1–C13": 2.18, "C12–C13": 1.43, "C12–C16": 1.5, "C20–C24": 1.53, "Ru1–C27": 2.21, "C24–C27": 1.5, "Ru1–C28": 2.24, "C27–C28": 1.44, "Ru1–C30": 2.22, "C28–C30": 1.43, "Ru1–C32": 2.19, "C30–C32": 1.43, "Ru1–C34": 2.18, "C27–C34": 1.44, "C32–C34": 1.44}, "bader_charge_e": -0.24, "bader_charges_e": {"Ru1": 0.68, "C2": -0.28, "C5": -0.07, "C6": 0.01, "C10": -0.12, "C12": -0.07, "C13": -0.23, "C16": 0.02, "C20": 0.03, "C24": 0.08, "C27": -0.08, "C28": -0.11, "C30": -0.1, "C32": -0.11, "C34": -0.12}, "work_function_eV": {"the_layer_alone": 3.21, "with_it": 2.84}, "wavenumbers_cm-1": "1017i 31 39 45 66 70 78 81 105 121 133 163 182 186 210 212 238 253 263 317 333 341 380 392 400 410 426 445 449 479 520 576 582 592 655 703 768 779 787 807 811 819 839 865 871 878 883 884 915 956 970 977 992 1000 1006 1013 1023 1028 1039 1049 1132 1174 1197 1215 1246 1248 1298 1314 1321 1340 1345 1349 1357 1363 1375 1385 1400 1410 1417 1419 1432 1444 1445 1446 1463 1514 2691 2788 2816 2933 2940 2944 2958 2970 2995 3004 3011 3012 3022 3037 3094 3107 3113 3125 3134", "to_the_nearest_spectators_Å": ["H4–N(l) 2.44", "H15–N(l) 2.53", "H11–H(l) 2.56"], "structure_Å": "Ru1 0.00 0.00 3.88; C2 0.63 1.20 2.16; H3 -0.62 1.34 1.23; H4 0.74 2.26 2.44; C5 1.73 0.41 2.65; C6 3.00 1.07 3.11; H7 3.57 0.43 3.81; H8 3.67 1.28 2.24; H9 2.79 2.03 3.59; C10 1.64 -1.02 2.75; H11 2.51 -1.52 3.18; C12 0.43 -1.79 2.74; C13 -0.83 -1.26 2.32; H14 -1.00 -0.40 1.63; H15 -1.71 -1.86 2.56; C16 0.49 -3.22 3.21; H17 0.64 -3.89 2.34; H18 -0.45 -3.51 3.70; H19 1.33 -3.38 3.91; C20 1.67 0.36 8.23; H21 1.41 1.42 8.38; H22 0.90 -0.24 8.73; H23 2.63 0.18 8.74; C24 1.76 0.03 6.74; H25 2.55 0.63 6.26; H26 2.05 -1.03 6.61; C27 0.46 0.27 6.03; C28 -0.64 -0.64 5.93; H29 -0.64 -1.67 6.28; C30 -1.73 0.02 5.28; H31 -2.69 -0.42 5.03; C32 -1.32 1.36 4.98; H33 -1.94 2.12 4.49; C34 0.03 1.52 5.44; H35 0.62 2.43 5.38; Ru(s) 0.48 1.13 -0.09; Ru(s) -0.84 -1.22 -0.16; N(l) 0.47 4.30 1.15; N(l) -3.65 -2.69 1.15; H(l) 4.54 -2.76 2.20"}}, "notes": ["Ru(EtCp)(dmpd)* is bound differently on the clean face (C to 1 Ru (×2)), so the two faces' values are of unlike states.", "In RPBE the reactant lies above the free molecule at this structure, so barriers and rates from that state mean little there."], "doubts": ["The barrier to getting through the layer from the gas has no estimate here, and may be what limits this step."], "run_times": ["a search for a fragment's layers with the learned potential PET-MAD (162 atoms): 2,599 s on 16 vCPUs (AMD EPYC).", "anneals by molecular dynamics, and relaxations with a learned potential, and not DFT (124 atoms): 93 s on one shared H100.", "relaxations with a learned potential, and not DFT (124 atoms): 1 s on one shared H100.", "rev-vdW-DF2 relaxation of a slab in our DFT code, 4 runs (124 atoms): 105 to 121 s each on 16 vCPUs (AMD EPYC).", "rev-vdW-DF2 single point on a slab in our DFT code, with a search for lower electronic states, 3 runs (124 atoms): 66 to 900 s each on 16 vCPUs (AMD EPYC).", "a search for a fragment's poses with the learned potential PET-MAD (135 atoms): 786 s on 16 vCPUs (AMD EPYC).", "a search for a step's saddles with the learned potential PET-MAD, 2 runs (135 to 159 atoms): 1,940 to 3,684 s each on 16 vCPUs (AMD EPYC).", "a search for a fragment's poses among spectators with the learned potential PET-MAD (159 atoms): 712 s on 16 vCPUs (AMD EPYC).", "rev-vdW-DF2 search for a saddle and its ends in our DFT code, with the learned potential PET-MAD choosing the steps (159 atoms): 1,978 s on 16 vCPUs (AMD EPYC).", "r²SCAN+rVV10 single point on a slab in our DFT code, with a search for lower electronic states, 2 runs (124 to 159 atoms): 358 to 464 s each on 16 vCPUs (AMD EPYC).", "optB88-vdW single point on a slab in our DFT code, with a search for lower electronic states, 2 runs (124 to 159 atoms): 111 to 290 s each on 16 vCPUs (AMD EPYC, Intel Xeon).", "RPBE single point on a slab in our DFT code, with a search for lower electronic states, 2 runs (124 to 159 atoms): 78 to 321 s each on 16 vCPUs (AMD EPYC, Intel Xeon).", "a run of our DFT code that needed more memory (159 atoms): 763 s on 16 vCPUs (Intel Xeon).", "rev-vdW-DF2 single point on a slab in our DFT code, with a search for lower electronic states (159 atoms): 2,074 s on 32 vCPUs (Intel Xeon).", "rev-vdW-DF2 force constants of an adsorbate by finite differences in our DFT code, 6 runs (159 atoms): 1,531 to 6,509 s each on 16 vCPUs (AMD EPYC, Intel Xeon)."]}